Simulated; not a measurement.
{"formula": "Sc6Mg5Sb", "space_group": "Cmmm", "property": "magnetic ground state among collinear orders", "method": {"name": "r²SCAN", "program": "dft", "known_error": "On metals with no moment on V to Ni or in an f shell in our tests, it told rightly whether a magnet has a net moment or is an antiferromagnet in 4 of 7, gave moments to 7 of 18 that have no magnetic order, and made weak magnets' moments several times too large. Its competing phases and elements may have used any of our builds. Put on one zero, their energies agreed within 0.13 meV per atom in nine of ten, but about one magnetic run in fifty ended in another state."}, "notes": ["The moments are spins alone, and a site's is that within a sphere whose radius is about 0.4 of its atom's shortest bond.", "A label such as Sc1 counts that element's sites, in the structure's order.", "The values with spin–orbit coupling rest on a further run, with no atom moved and the spins started along c. All the others leave it out."], "caution": "Some of these results are doubtful; see the notes after them.", "values": {"magnetic_order": "antiferromagnetic", "kind_of_order_is_decided_in_this_method": true, "net_moment_μB_per_formula_unit": 0.0, "site_moments_μB": {"Sc1": [0.29, -0.29], "Sc2": [0.22, -0.22]}, "with_spin_orbit": {"sizes_of_spin_moments_μB": {"Sc": 0.23}}, "without_it_on_the_same_k_points": {"sizes_of_spin_moments_μB": {"Sc": 0.23}}, "list_of_orders": [{"order": "the ground state's order (spins opposed in none of the Sc1–Sc1 pairs at 3.47 Å, none of the Sc2–Sc2 pairs at 3.47 Å, none of the Sc1–Sc1 pairs at 3.55 Å, half of the Sc1–Sc2 pairs at 3.59 Å and half of the Sc2–Sc2 pairs at 3.62 Å)", "energy_meV_per_magnetic_atom": -5.3}, {"order": "spins opposed in none of the Sc1–Sc1 pairs at 3.47 Å and all at 3.55 Å (0.4 μB on only 1/3 of the Sc)", "energy_meV_per_magnetic_atom": -4.6}, {"order": "spins opposed in all of the Sc1–Sc1 pairs at 3.47 Å, all at 3.55 Å and none of the Sc1–Sc2 pairs at 3.59 Å (0.2 μB on only 2/3 of the Sc)", "energy_meV_per_magnetic_atom": -4.2}, {"order": "parallel spins (no moment on Sc)", "energy_meV_per_magnetic_atom": 0}]}, "structure": {"cell": {"a": 5.134, "b": 15.43, "c": 6.905}, "sites": [["Sc", "4k", 0, 0, 0.2538], ["Sc", "8n", 0, 0.3344, 0.2476], ["Mg", "2b", 0.5, 0, 0], ["Mg", "4i", 0, 0.1654, 0], ["Mg", "4j", 0, 0.1746, 0.5], ["Sb", "2c", 0.5, 0, 0.5]], "relaxed_in": "r²SCAN", "starting_structure": "a calculated one from the Alexandria database"}, "ground_state": {"method": "r²SCAN", "program": "dft", "energy_above_hull_meV_per_atom": 44}, "notes_on_the_results": {"notes": ["By their coarse meshes of k-points, the list's energies can be several meV off.", "Spins are parallel out to 3.51 Å, and opposed in half of the Sc1–Sc2 pairs at 3.62 Å and in half of the Sc2–Sc2 pairs at 3.66 Å. The spins form alternating (110) layers, 1.6 Å apart. DFT often gives a metal weak moments that the real one lacks, so this one's may not be real.", "This is the lowest state found from 35 collinear starts. The list's distances and energies, per Sc, are from rougher runs with fewer k-points, on the structure relaxed from parallel spins. With the two compared states relaxed and with the full k-points, this state lies 6.3 meV per Sc below the state without moments. The list leaves out further states, from −4.2 up.", "In its magnetic order, a distortion strains the crystal by up to 1.4% and shifts atoms by up to 0.02 Å, which is averaged out in the structure that is given."]}}